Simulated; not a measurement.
{"formula": "BaCaMgTe3", "space_group": "Cmcm", "property": "band gap under pressure", "method": {"name": "r²SCAN+rVV10, from cells of slightly less and more volume with the shape and atoms relaxed, at 0 K", "program": "dft", "known_error": "In our tests of r²SCAN on nine mostly stiff crystals without moments, the gap's dE/d ln V was on average 1.0 eV from the measured one and its dE/dP 7 meV per GPa, though a soft crystal's error per GPa can be many times that."}, "notes": ["The slopes leave out spin–orbit coupling, which can change them.", "The remaining notes are on the crystal's structure and ground state.", "The gap in r²SCAN+rVV10 is typically 20 to 30% too narrow, by our tests.", "With spin–orbit coupling a gap in r²SCAN+rVV10 is usually too narrow, so it needn't be nearer the real one than the gap without."], "caution": "Some of these results are doubtful; see the notes after them.", "values": {"gap_slope_with_pressure_meV_per_GPa": -78.8, "gap_slope_with_log_volume_eV": 2.3, "least_direct_gap_slope_with_log_volume_eV": 1.89, "hydrostatic_bulk_modulus_GPa": 29.2}, "structure": {"cell": {"a": 4.603, "b": 15.197, "c": 11.706}, "sites": [["Ba", "4c", 0, 0.247, 0.25], ["Ca", "4a", 0, 0, 0], ["Mg", "4c", 0, 0.5295, 0.25], ["Te", "4c", 0, 0.9222, 0.25], ["Te", "8f", 0, 0.3612, 0.563]], "relaxed_in": "r²SCAN+rVV10", "starting_structure": "a calculated one from the Open Quantum Materials Database"}, "ground_state": {"method": "r²SCAN+rVV10", "program": "dft", "energy_above_hull_meV_per_atom": 24, "band_gap_eV": 1.84, "band_gap_with_spin_orbit_eV": 1.61, "magnetic_order": "none"}, "notes_on_the_results": {"notes": ["With 2% less and more volume (steps of 0.02 in ln V), and the shape and atoms relaxed, the pressure changes by +0.62 and −0.55 GPa, which is a bulk modulus of 29.2 GPa. Each 1% of volume changes a by 0.19%, b by 0.36% and c by 0.45%.", "The r²SCAN+rVV10 gap changes by −48 meV when squeezed and by +44 meV when stretched, so dE/d ln V is 2.30 eV and dE/dP is −78.8 meV per GPa.", "The least direct gap changes by −40 meV when squeezed and by +36 meV when stretched, so its dE/d ln V is 1.89 eV and its dE/dP is −64.7 meV per GPa.", "In this method a strain lowers the structure's energy, so it is mechanically unstable, and these results are for it with its symmetry kept."]}, "run_times": {"this_property": ["r²SCAN+rVV10 relaxation in a fixed cell, 6 runs (12 atoms, 96 k-points): from 9 s (1 step) to 24 s (5 steps) on 16 vCPUs (AMD EPYC), summing to 1.9 min.", "r²SCAN+rVV10 single point with band energies, 3 runs (12 atoms, 24 k-points, bands at 54 k-points): 12 s each on 16 vCPUs (AMD EPYC), summing to 36 s.", "Together these used 40 vCPU-minutes."]}}